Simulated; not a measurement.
{"formula": "BaCa6V4O17", "space_group": "R-3m", "property": "large polarons", "method": {"name": "r²SCAN, by Fröhlich's model and Feynman's solution of it, from the band masses, the Born charges and the vibrations at Γ", "program": "dft", "known_error": "In our tests on six simple semiconductors and halides, the electrons' coupling lay within 20% of the value that follows from measurements in five (listed by Devreese, arXiv:cond-mat/0004497) and was half of it in CuCl (whose measured phonon we took from memory), and holes, edges of d or f bands and compounds of Pb, Bi or Po weren't tested."}, "notes": ["Masses are in electron masses, at the polar phonons' energy from each band edge, and α is the Fröhlich coupling. The model leaves out short-range forces, which can trap a carrier whatever its α.", "Here k is in the reciprocal vectors of the cell that is given.", "The remaining notes are on the crystal's structure and ground state.", "In our tests on thirteen oxides of pentavalent V, the gap in r²SCAN was from 13% narrower than the measured one to 30% wider, and more often wider."], "structure": {"cell": {"a": 7.245, "c": 26.159}, "sites": [["Ba", "3a", 0, 0, 0], ["Ca", "18h", 0.1528, 0.8472, 0.4373], ["V", "6c", 0, 0, 0.1353], ["V", "6c", 0, 0, 0.3173], ["O", "3b", 0, 0, 0.5], ["O", "6c", 0, 0, 0.2009], ["O", "6c", 0, 0, 0.3842], ["O", "18h", 0.1256, 0.8744, 0.7074], ["O", "18h", 0.1287, 0.8713, 0.1159]], "relaxed_in": "r²SCAN", "starting_structure": "a guess, made by putting other elements into another crystal's structure, and relaxing or resizing it with learned potentials"}, "values": {"electron_frohlich_coupling": null, "electron_polaron_binding_meV": null, "electron_polaron_mass_m_e": null, "hole_frohlich_coupling": 19.7, "hole_polaron_binding_meV": null, "hole_polaron_mass_m_e": null, "mean_longitudinal_polar_phonon_meV": 42}, "ground_state": {"method": "r²SCAN", "program": "dft", "energy_above_hull_meV_per_atom": 0, "magnetic_order": "none"}, "notes_on_the_results": {"notes": ["ε∞ is 3.59 and ε₀ is 18.2, and 1/ε∞ − 1/ε₀, as a mean over directions, is 0.224. The longitudinal polar modes that screen most lie between 16 and 117 meV. One mean stands for them only roughly.", "Electrons, at the zone-boundary point k = (0, 0.5, 1): by our interpolation, one of their bands is flat, or curves the other way, in some direction, so no mass is given, and the model isn't applied.", "Holes, at the zone-boundary point k = (0, 0.5, 1): the conductivity mass is 35, and α uses ⟨√m⟩² = 20. Summed over the polar modes, α is 19.71, and with a mean phonon of 42 meV the length √(ħ/2mω) is 2.1 Å. The polaron is bound by 1830 meV, and its mass is 100000. By direction and band, the masses run from about 8.5 to 45 or more, so one mass stands for them only roughly. The polaron's binding and mass count as no value, since so strongly coupled a carrier may well trap itself and hop, which a large polaron's model doesn't describe.", "Each band within 0.12 eV of an edge is calculated out to 0.4 Å⁻¹ from it, and interpolated smoothly between the calculated directions. The conductivity mass is from the carriers' mean squared speed in those bands, by Boltzmann's weights. Their kT is set to two fifths of the phonons' energy, so that a parabolic band's current would be carried at that energy.", "For the coupling and the range of masses, a band is taken as a parabola in each direction, which understates α and the polaron's mass where it flattens further out. Where it doesn't reach the phonons' energy, the parabola is fitted where it comes nearest to that, and is rough. In the coupling, a split-off band counts by its Boltzmann factor at 300 K, or is left out if it's over 0.04 eV away and flat in some direction. A polaron's mass is the conductivity mass times the factor that Feynman's whole solution gives for the ellipsoid that best fits its band."]}, "run_times": {"this_property": ["r²SCAN DFPT Γ-point phonons, permittivity and Born charges with their ground state (28 atoms, 49 k-points, further k-points of its own for the field's response): 70 s on 16 vCPUs (AMD EPYC).", "r²SCAN single point with band energies (28 atoms, 25 k-points, bands at 98 k-points): 22 s on 16 vCPUs (AMD EPYC).", "r²SCAN single point with band energies, 2 runs (28 atoms, 25 k-points, bands at 11 k-points): 15 to 16 s each on 4 vCPUs (AMD EPYC).", "Together these used 27 vCPU-minutes."]}}